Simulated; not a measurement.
{"material": "amorphous SiO₂/largely crystalline HfO₂ with an oxide layer of 75% Ba and 25% Dy", "family": "dipole layers between amorphous silica and largely crystalline hafnia", "design": {"dopant": "Ba", "codopant": "Dy", "share": 25}, "added_cations_1e14_per_cm2": {"Ba": 5.44, "Dy": 1.81}, "method": "Learned potentials made this structure. NEP89 quenched the two films, and PET-MAD relaxed them, and then, with every mass set to 25 u, melted the middle of the stack at 5000 K, held it at 3200 K for 4.5 ps, cooled it to 1400 K in 9 ps and then to 100 K, and relaxed it. r²SCAN in our DFT code at 500 eV (PAW, Γ point, dipole correction) then relaxed it for up to 12 steps, towards 0.12 eV/Å. Atoms tagged 0 stayed where the potentials put them, and those tagged 2 moved as one body. The undoped stacks' and crystalline oxides' values were calculated beforehand in our DFT code, with the same PAW files. A threshold shift is the vacuum step of a blank, which is the same stack with a layer of HfO₂, less this stack's. The learned potential is poor for open 4f shells, so it melted Y in place of Dy, and only the DFT relaxation tells the two apart. There Dy is trivalent, with its 4f electrons held in the core, so their levels are left out of the gap.", "check_against_measurements": "This method missed its check: for six elements, differences between mean shifts were 0.32 V off, where 0.25 was allowed and predicting no change gives 0.44. That supports a large change's direction, and not its size. The other quantities are unchecked. No measured shift was compared for Ba. Measured with Dy alone, in other stacks: about −0.25 V from a 1 nm cap, of which an unknown share reached the interface (Van Elshocht et al., Journal of Vacuum Science and Technology B 27, 209, 2009).", "limits": "There is no silicon channel, gate metal or fixed charge, and the layer was put at the interface by hand. The potentials have no explicit long-range electrostatics. PET-MAD's energies favour large dipoles more than r²SCAN's do, so it probably exaggerates differences between layers. The slab's free faces can set its gap. The melt's height is fixed by an assumed volume for each oxide, which the added thickness mostly repeats.", "note": "This is one small glass. Its step scatters from glass to glass by 0.6 to 1.2 V, depending on the layer, so only the mean of many is a prediction. A state's shares are as our DFT code divides it among the atoms, and another division would give other shares.", "caution": "Some of these results are doubtful; see the notes after them.", "zero_of_the_shifts": "The blank only adds HfO₂ to HfO₂, which should shift nothing, yet its vacuum step lies 0.26 ± 0.05 V from that of the stack with no layer, for an unknown cause. So the zero of these shifts is unsure by about that much, and those from the blank were mostly more negative than the measured ones.", "threshold_shift_of_all_cells_V": {"mean": -1.202, "standard_error": 0.08, "cells": 128, "mean_from_the_stack_with_no_layer": -0.937}, "r2SCAN": {"vacuum_step_hafnia_less_silica_eV": -0.233, "slab_gap_eV": 3.445, "highest_filled_state_shares": {"O": 0.94, "Si": 0.0, "Hf": 0.04, "Ba": 0.02, "Dy": 0.0}, "lowest_empty_state_shares": {"O": 0.68, "Si": 0.29, "Hf": 0.0, "Ba": 0.02, "Dy": 0.01}, "threshold_shift_V": -0.743, "largest_force_left_eV_per_angstrom": 0.159, "dopants": {"Ba": {"effective_coordination_number": 5.65, "oxygen_bond_angstrom": 2.687, "share_of_its_oxygens_on_Si": 0.59, "share_of_its_oxygens_on_Hf": 0.44}, "Dy": {"effective_coordination_number": 4.76, "oxygen_bond_angstrom": 2.235, "share_of_its_oxygens_on_Si": 0.56, "share_of_its_oxygens_on_Hf": 0.44}}, "Si_O_Si_bridges": 43, "oxygens_on_one_Si": 10, "O_O_bonds": 0}, "structure_from_the_learned_potentials": {"cell_angstrom": [10.5, 10.5, 30.0], "elements": "O O O O O O Si O Si Si Si O O O O O Si Si Si O O O O O O Si Si Si O O O Si O O O O Si O O O O Si O O O O Si Si O O Si Si O O Si O O O O O Si Si Si Si O O O Si O O O Si O O Hf O O Hf O Hf O O O Hf O Hf O O O O Hf O Hf Hf Hf Hf O O O O O O Hf O O O Hf O Hf O O O O Hf O O Hf Hf O O O Hf O O Hf O Hf O O O Hf Hf O O O Hf Hf O O O O Hf O O O O O Ba Ba O O O Dy Dy Ba O O Ba O Ba Ba", "tags": "10111001101101000101001001100010000101111001000010001111001111100101010121112212222122111221211121121122211112112222121221122112211122122111222111111111111111111", "positions_angstrom": [[7.75, 2.607, 9.981], [5.072, 6.774, 6.64], [5.5, 6.114, 10.121], [8.376, 4.277, 11.922], [1.79, 8.195, 11.843], [7.881, 7.636, 6.303], [1.552, 8.604, 6.646], [4.746, 9.934, 12.59], [3.872, 6.128, 9.89], [4.148, 9.952, 6.478], [8.752, 0.026, 11.683], [6.34, 4.082, 14.008], [2.979, 3.093, 6.547], [3.825, 1.88, 13.025], [3.766, 5.393, 8.37], [9.77, 1.144, 8.735], [4.413, 2.364, 6.779], [6.186, 9.118, 12.648], [8.202, 1.289, 9.139], [6.136, 1.488, 14.81], [1.189, 4.68, 8.129], [5.832, 3.13, 6.471], [2.063, 0.054, 12.648], [2.469, 7.542, 7.51], [9.342, 5.638, 5.582], [1.832, 8.152, 10.231], [3.579, 0.506, 12.225], [9.357, 4.074, 6.029], [6.7, 7.83, 8.495], [0.802, 9.751, 7.509], [1.028, 6.824, 9.835], [0.252, 5.694, 8.99], [4.373, 0.968, 5.931], [9.897, 6.681, 7.99], [2.63, 5.498, 6.047], [8.011, 6.572, 10.504], [3.447, 0.871, 8.932], [7.538, 10.104, 12.637], [1.145, 9.601, 9.857], [6.959, 2.259, 12.435], [9.88, 6.318, 12.428], [7.42, 2.819, 6.751], [1.883, 1.278, 8.749], [3.236, 5.22, 11.027], [0.444, 3.66, 5.941], [4.423, 2.023, 8.367], [1.805, 4.212, 6.672], [0.62, 0.262, 8.748], [6.252, 8.406, 11.149], [3.784, 10.035, 8.071], [9.432, 7.019, 6.45], [6.34, 7.835, 6.917], [9.328, 1.588, 11.815], [9.93, 4.872, 10.081], [6.635, 7.292, 10.057], [3.388, 7.709, 9.908], [8.34, 2.939, 5.343], [7.462, 1.465, 7.684], [6.369, 8.226, 13.938], [3.728, 0.808, 10.559], [7.037, 2.565, 14.07], [9.075, 5.616, 11.278], [5.688, 4.574, 15.428], [3.541, 6.37, 7.095], [8.438, 3.956, 7.427], [8.075, 0.01, 10.15], [2.795, 9.296, 5.773], [8.221, 2.74, 11.546], [5.598, 9.187, 6.353], [10.052, 9.652, 12.038], [0.24, 7.899, 5.906], [0.999, 9.304, 12.777], [7.481, 3.169, 22.639], [10.264, 0.149, 18.022], [4.475, 6.52, 20.227], [7.608, 9.891, 18.918], [7.48, 10.17, 22.64], [3.642, 1.415, 23.136], [6.362, 3.586, 16.555], [0.977, 6.664, 24.232], [7.524, 1.417, 24.596], [10.009, 6.666, 22.838], [10.008, 3.166, 22.84], [6.924, 3.119, 20.597], [2.271, 4.915, 24.608], [0.977, 3.164, 24.232], [0.947, 8.922, 20.213], [3.479, 8.206, 21.116], [6.135, 1.28, 20.534], [7.524, 4.916, 24.595], [6.231, 3.164, 24.226], [2.527, 6.714, 19.297], [8.894, 4.915, 23.124], [2.382, 3.266, 20.519], [6.37, 4.881, 18.143], [9.81, 3.387, 19.801], [10.331, 1.415, 24.652], [9.911, 6.954, 19.486], [6.089, 7.791, 20.447], [5.085, 1.414, 24.657], [6.116, 5.988, 16.032], [0.912, 4.668, 20.273], [0.977, 10.164, 24.232], [10.33, 4.916, 24.654], [2.231, 6.668, 22.65], [6.254, 5.195, 20.423], [1.097, 6.894, 20.531], [8.735, 2.006, 20.859], [4.523, 1.375, 18.998], [10.007, 10.164, 22.841], [0.733, 4.997, 15.24], [1.791, 1.905, 16.048], [4.755, 10.164, 22.844], [6.231, 6.663, 24.225], [2.272, 1.418, 24.609], [5.084, 8.413, 24.657], [7.891, 6.604, 20.384], [8.894, 1.415, 23.124], [0.825, 2.023, 20.02], [2.229, 3.169, 22.649], [7.482, 6.668, 22.639], [6.636, 9.768, 20.611], [4.753, 6.082, 18.319], [2.272, 8.417, 24.606], [3.644, 8.414, 23.135], [10.367, 3.085, 17.738], [9.446, 8.975, 18.744], [5.084, 4.914, 24.657], [7.523, 8.416, 24.594], [5.448, 3.199, 19.104], [2.686, 9.925, 20.461], [1.234, 1.458, 17.986], [10.33, 8.413, 24.654], [4.755, 3.164, 22.844], [7.542, 6.455, 18.448], [6.231, 10.163, 24.226], [8.895, 8.414, 23.124], [7.963, 3.567, 18.878], [3.356, 1.421, 20.991], [4.746, 9.91, 19.71], [4.756, 6.664, 22.843], [3.642, 4.914, 23.136], [2.229, 10.171, 22.65], [3.592, 4.863, 21.059], [2.902, 2.842, 18.613], [2.642, 0.197, 18.623], [8.519, 8.528, 20.967], [1.793, 5.974, 13.195], [8.888, 7.507, 14.62], [8.802, 4.833, 21.036], [8.541, 2.59, 14.663], [4.97, 0.934, 17.156], [0.003, 3.135, 15.51], [4.046, 1.93, 15.372], [2.406, 5.149, 17.282], [4.098, 4.181, 15.381], [8.812, 8.479, 17.002], [4.94, 3.382, 11.174], [0.743, 8.596, 14.156], [6.101, 8.309, 17.06], [7.681, 1.407, 17.121]]}, "structure_after_r2SCAN": {"cell_angstrom": [10.5, 10.5, 30.0], "elements": "O O O O O O Si O Si Si Si O O O O O Si Si Si O O O O O O Si Si Si O O O Si O O O O Si O O O O Si O O O O Si Si O O Si Si O O Si O O O O O Si Si Si Si O O O Si O O O Si O O Hf O O Hf O Hf O O O Hf O Hf O O O O Hf O Hf Hf Hf Hf O O O O O O Hf O O O Hf O Hf O O O O Hf O O Hf Hf O O O Hf O O Hf O Hf O O O Hf Hf O O O Hf Hf O O O O Hf O O O O O Ba Ba O O O Dy Dy Ba O O Ba O Ba Ba", "tags": "10111001101101000101001001100010000101111001000010001111001111100101010121112212222122111221211121121122211112112222121221122112211122122111222111111111111111111", "positions_angstrom": [[7.736, 2.598, 9.984], [5.072, 6.774, 6.64], [5.406, 6.164, 10.139], [8.292, 4.282, 11.938], [1.682, 8.177, 11.858], [7.881, 7.636, 6.303], [1.552, 8.604, 6.646], [4.669, 9.961, 12.542], [3.792, 6.194, 9.887], [4.148, 9.952, 6.478], [8.67, 0.048, 11.744], [5.596, 4.052, 13.803], [2.979, 3.093, 6.547], [3.583, 1.95, 12.891], [3.766, 5.393, 8.37], [9.77, 1.144, 8.735], [4.413, 2.364, 6.779], [6.093, 9.132, 12.627], [8.202, 1.289, 9.139], [5.533, 1.465, 14.682], [1.189, 4.68, 8.129], [5.832, 3.13, 6.471], [1.997, 0.02, 12.651], [2.469, 7.542, 7.51], [9.342, 5.638, 5.582], [1.772, 8.175, 10.257], [3.486, 0.511, 12.199], [9.357, 4.074, 6.029], [6.7, 7.83, 8.495], [0.802, 9.751, 7.509], [1.008, 6.851, 9.797], [0.252, 5.694, 8.99], [4.373, 0.968, 5.931], [9.897, 6.681, 7.99], [2.63, 5.498, 6.047], [7.919, 6.487, 10.405], [3.447, 0.871, 8.932], [7.429, 10.13, 12.663], [1.08, 9.618, 9.877], [6.666, 2.311, 12.344], [9.748, 6.416, 12.334], [7.42, 2.819, 6.751], [1.883, 1.278, 8.749], [3.083, 5.309, 10.988], [0.444, 3.66, 5.941], [4.423, 2.023, 8.367], [1.805, 4.212, 6.672], [0.62, 0.262, 8.748], [6.252, 8.425, 11.135], [3.784, 10.035, 8.071], [9.432, 7.019, 6.45], [6.34, 7.835, 6.917], [9.13, 1.626, 11.978], [9.919, 4.873, 10.078], [6.579, 7.292, 10.051], [3.332, 7.78, 9.904], [8.34, 2.939, 5.343], [7.462, 1.465, 7.684], [6.208, 8.241, 13.92], [3.687, 0.768, 10.534], [6.397, 2.59, 13.974], [8.991, 5.604, 11.239], [4.778, 4.665, 15.1], [3.541, 6.37, 7.095], [8.438, 3.956, 7.427], [8.084, 0.027, 10.174], [2.795, 9.296, 5.773], [8.029, 2.753, 11.593], [5.598, 9.187, 6.353], [9.979, 9.698, 12.104], [0.24, 7.899, 5.906], [0.926, 9.291, 12.813], [6.388, 3.31, 22.447], [9.298, 0.395, 17.845], [3.48, 6.677, 19.979], [6.674, 9.958, 18.685], [6.388, 10.312, 22.448], [2.55, 1.557, 22.944], [4.979, 3.565, 16.31], [-0.116, 6.806, 24.04], [6.432, 1.559, 24.405], [8.916, 6.808, 22.646], [8.915, 3.308, 22.648], [5.943, 3.3, 20.376], [1.179, 5.056, 24.416], [-0.116, 3.306, 24.04], [-0.048, 9.082, 19.933], [2.366, 8.297, 20.908], [5.192, 1.423, 20.269], [6.431, 5.058, 24.403], [5.139, 3.305, 24.034], [1.519, 6.844, 19.045], [7.802, 5.057, 22.932], [1.373, 3.426, 20.352], [5.369, 5.003, 17.887], [8.824, 3.598, 19.58], [9.238, 1.556, 24.46], [8.911, 7.087, 19.431], [5.073, 7.943, 20.231], [3.992, 1.555, 24.466], [5.35, 5.969, 15.806], [-0.105, 4.849, 20.146], [-0.115, 10.305, 24.04], [9.238, 5.058, 24.462], [1.138, 6.81, 22.458], [5.228, 5.355, 20.164], [0.166, 7.028, 20.369], [7.732, 2.198, 20.602], [3.555, 1.517, 18.828], [8.914, 10.306, 22.649], [-0.103, 5.355, 15.106], [1.025, 2.183, 15.884], [3.662, 10.306, 22.653], [5.138, 6.805, 24.033], [1.179, 1.56, 24.417], [3.991, 8.555, 24.465], [6.88, 6.758, 20.171], [7.802, 1.557, 22.932], [-0.181, 2.225, 19.792], [1.137, 3.311, 22.457], [6.389, 6.81, 22.447], [5.653, 9.904, 20.376], [3.793, 6.236, 18.065], [1.179, 8.559, 24.414], [2.551, 8.556, 22.943], [9.495, 3.343, 17.515], [8.604, 9.159, 18.677], [3.992, 5.056, 24.465], [6.431, 8.558, 24.402], [4.481, 3.35, 18.889], [1.697, 10.087, 20.269], [0.309, 1.664, 17.786], [9.237, 8.555, 24.462], [3.663, 3.306, 22.653], [6.562, 6.575, 18.232], [5.139, 10.305, 24.034], [7.802, 8.556, 22.932], [6.985, 3.754, 18.604], [2.338, 1.586, 20.811], [3.714, 10.07, 19.614], [3.663, 6.805, 22.651], [2.55, 5.056, 22.944], [1.137, 10.312, 22.458], [2.553, 5.047, 20.854], [1.956, 3.007, 18.462], [1.67, 0.381, 18.445], [7.491, 8.698, 20.792], [1.606, 5.939, 13.213], [8.846, 7.526, 14.657], [7.71, 4.944, 20.833], [7.812, 2.777, 14.708], [4.081, 1.02, 17.016], [-0.734, 3.414, 15.342], [3.408, 2.117, 15.276], [1.543, 5.286, 17.119], [3.191, 4.478, 14.784], [8.229, 8.505, 16.922], [4.671, 3.412, 11.08], [0.72, 8.593, 14.202], [5.575, 8.402, 16.613], [6.842, 1.559, 17.078]]}, "notes_on_the_results": {"known_limit": "Where our DFT code holds a lanthanide's 4f shell in the core, it uses pslibrary's PAW files with an added f projector. That projector was set by agreement with VASP, so a repeat in VASP isn't wholly independent. "}, "run_times": ["melt and quench of 2 cells with the learned potential PET-MAD, 64 runs (161 atoms): 2,192 to 5,043 s each on 4 vCPUs (AMD EPYC, Intel Xeon).", "r²SCAN relaxation in our DFT code, 128 runs (161 atoms): 113 to 1,314 s each on 16 vCPUs (AMD EPYC, Intel Xeon).", "HSE06 single point in our DFT code, 4 runs (161 atoms): 537 to 1,134 s each on 16 vCPUs (AMD EPYC, Intel Xeon)."]}